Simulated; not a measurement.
{"formula": "Ga2AlSb3", "space_group": "I-4m2", "property": "point defect", "of": {"defect": "C on Sb's site", "site": ["Sb", "4f", 0, 0.5, 0.584]}, "method": {"name": "r²SCAN+rVV10 supercell at one k-point, searched from several starting structures in PBEsol, corrected for its size, and set against HSE06's band edges", "program": "VASP 6.6.1, with our DFT code for the band edges and the permittivity, and pydefect 0.10.1 for the correction", "known_error": "Twenty-four acceptors' levels were 0.26 eV from measured ones on average, and mostly too deep; formation energies were 0.5 eV off for Schottky and Frenkel pairs, nearly all in halides, and a like calculation of neutral oxygen vacancies was 0.8 eV off."}, "notes": ["Only the nearest neighbours are listed, so longer bonds may be left out.", "The remaining notes are on the crystal's structure and ground state.", "Without spin–orbit coupling, a narrow gap in r²SCAN+rVV10 of a compound of Sb, Te, Hg or Tl can be too wide as well as too narrow.", "With spin–orbit coupling a gap in r²SCAN+rVV10 is usually too narrow, so it needn't be nearer the real one than the gap without."], "caution": "Some of these results are doubtful; see the notes after them.", "structure": {"cell": {"a": 4.329, "c": 18.37}, "sites": [["Ga", "4e", 0, 0, 0.3328], ["Al", "2a", 0, 0, 0], ["Sb", "2c", 0, 0.5, 0.25], ["Sb", "4f", 0, 0.5, 0.584]], "relaxed_in": "r²SCAN+rVV10", "starting_structure": "a guess, made by putting other elements into another crystal's structure, and relaxing or resizing it with learned potentials"}, "values": {"host_band_gap_eV": 1.18, "stable_charges": [0, -1], "transition_levels": [{"charges": "0/-1", "above_valence_band_eV": 0.02, "below_conduction_band_eV": 1.16, "kind": "shallow acceptor"}], "formation_energy_with_fermi_level_at_valence_band_top_eV": {"0": 2.66, "-1": 2.68}, "formation_energy_with_fermi_level_in_mid_gap_eV": 2.09, "growth_for_these_energies": {"favours_the_defect": "most", "chemical_potentials_from_elements_at_0_K_eV": {"C": 0.0, "Sb": -0.08}, "in_equilibrium_with": ["elemental C", "solid AlSb from the Materials Project", "solid Al₄C₃ from the Materials Project"]}}, "ground_state": {"method": "r²SCAN+rVV10", "program": "our DFT code", "energy_above_hull_meV_per_atom": 3, "magnetic_order": "none"}, "notes_on_the_results": {"notes": ["Charges from +1 to −1 were calculated, in a supercell of 54 atoms whose images lie 13.0 Å apart. There, at one mean-value k-point, away from Γ, VASP relaxed nine defect structures with PBEsol, and then, with r²SCAN+rVV10, the best at each charge that the defect held. A relaxation stops, often at its first step in the second functional, once it is predicted to gain under 4 meV more in the first or 8 meV in the second, and that gain is counted. One that runs out of steps may have up to 50 meV left. The size correction (after Kumagai and Oba) uses a static permittivity of 14.3 to 14.4 by axis. Of two sites it is on the one that is lowest at a charge of −1, by 0.52 eV in PBEsol. Its other charges were started only there, and on another site its levels may differ.", "Aligned by the mean electrostatic potential, HSE06's valence-band top lies 0.16 eV below r²SCAN+rVV10's, and its conduction-band bottom 0.19 eV above r²SCAN+rVV10's, whose gap is 0.83 eV with the supercell's settings. These values leave out spin–orbit coupling, which narrows the ground state's gap by 0.21 eV. Unless it is said below, a deep level stays put while those edges move, so its depth changes by that edge's shift.", "The level (0/−1) is shallow: no deeper state of its hole was found by a search that began in PBEsol, and a hydrogen-like model with a calculated band mass of 0.27 free-electron masses binds it by roughly 0.018 eV.", "At a charge of −1, it has 2 Al at 2.05 Å and 2 Ga at 2.11 Å, where Sb had 2 Ga at 2.65 Å and 2 Al at 2.66 Å.", "These energies put the crystal 3 meV per atom above its competing phases of other formulas, which is within the functional's error, so it is taken as level with them, which narrows the chemical potentials' range or fixes them."]}, "run_times": {"this_property": ["Our DFT code, r²SCAN single point, 2 runs (6 atoms): 6 s (64 k-points) and 9 s (243 k-points) on 4 vCPUs (AMD EPYC).", "Our DFT code, r²SCAN single point with band energies, 3 runs (6 atoms, 147 k-points): from 7 s (bands at 4 k-points) to 14 s (bands at 92 k-points) on 4 vCPUs (AMD EPYC), summing to 29 s.", "Our DFT code, HSE06 single point with band energies (6 atoms, 147 k-points, bands at 3 k-points): 72 s on 16 vCPUs (AMD EPYC).", "Our DFT code, r²SCAN DFPT Γ-point phonons, permittivity and Born charges with their ground state (6 atoms, 147 k-points, 1,176-point k-mesh for the density and further k-points of its own for the field's response): 53 s on 16 vCPUs (AMD EPYC).", "pydefect, finite-size charge corrections, 8 runs: 2 s each on 4 vCPUs (Intel Xeon), summing to 16 s.", "Its runs, timed or not, include those on the perfect crystal, and any on an element, but not those behind its hull of competing phases."]}}